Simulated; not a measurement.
{"formula": "LuSI", "space_group": "Pmmn", "property": "one free layer's structure and bands, and the energy to peel it off the crystal", "method": {"name": "r²SCAN+rVV10, with HSE06 for the gap that is marked so", "program": "dft", "known_error": "In our tests its exfoliation energies lay within the wide scatter of measurements for three crystals and 35% under the one measurement for a fourth, the gaps of 11 monolayers were on average a fifth narrower than tunnelling spectra give on a substrate (which itself narrows them), and the ionisation energies of three dichalcogenides were within 0.15 eV of the usual values on a substrate, so that with the narrow gaps their affinities came out 0.4 to 0.6 eV too large, while wide-gap BN's ionisation energy was 1.5 eV too small. Those tests were all without HSE06."}, "notes": ["The layer's other figures leave out spin–orbit coupling.", "The shortest contact between the crystal's layers is I–I.", "The layer was relaxed with about 14 Å of vacuum between its images, keeping its symmetry, and wasn't tested for distortions or unstable vibrations. Its cell is converged to about 0.3% by its stress, with any steps made between relaxations in fixed cells.", "The space group and the ground state are the bulk crystal's, as are the sizes of the errors in the later notes, though their warnings about the method hold for the layer too.", "The remaining notes are on the crystal's structure and ground state.", "The gap in r²SCAN+rVV10 is typically 20 to 30% too narrow, by our tests.", "With spin–orbit coupling a gap in r²SCAN+rVV10 is usually too narrow, so it needn't be nearer the real one than the gap without."], "caution": "Some of these results are doubtful; see the notes after them.", "values": {"exfoliation_energy_meV_per_Å2": 12.3, "exfoliation_energy_meV_per_atom": 44, "layer_band_gap_eV": 3.02, "layer_gap_is_direct": true, "layer_valence_top_at": "Γ", "layer_conduction_bottom_at": "Γ", "layer_band_gap_hse06_eV": 3.61, "layer_band_gap_with_spin_orbit_eV": 2.9, "layer_ionisation_energy_eV": 6.71, "layer_electron_affinity_eV": 3.69, "layer_magnetic_order": "none", "layer_thickness_between_outermost_nuclei_Å": 6.51, "layer_strain_when_freed_percent": {"least": -0.2, "greatest": -0.1}, "layer_spacing_in_the_crystal_Å": 9.08, "shortest_contact_between_layers_Å": 4.21}, "structure": {"free_layer": {"layer_group_in_its_standard_setting": "pmmn", "cell": {"a": 4.049, "b": 5.228, "gamma": 90.0}, "columns": ["element", "x", "y", "height_Å"], "atoms": [["Lu", 0.75, 0.75, -1.082], ["Lu", 0.25, 0.25, 1.082], ["S", 0.75, 0.25, -0.669], ["S", 0.25, 0.75, 0.669], ["I", 0.25, 0.75, -3.256], ["I", 0.75, 0.25, 3.256]], "relaxed_in": "r²SCAN+rVV10"}, "bulk_crystal": {"origin_choice": 2, "cell": {"a": 4.053, "b": 5.239, "c": 9.077}, "sites": [["Lu", "2a", 0.25, 0.25, 0.1178], ["S", "2b", 0.25, 0.75, 0.075], ["I", "2b", 0.25, 0.75, 0.6433]], "relaxed_in": "r²SCAN+rVV10", "starting_structure": "a guess, made by putting other elements into another crystal's structure, and relaxing or resizing it with learned potentials"}}, "ground_state": {"method": "r²SCAN+rVV10", "program": "dft", "energy_above_hull_meV_per_atom": 0, "magnetic_order": "none"}, "notes_on_the_results": {"notes": ["Where the edges lie is less sure than the gap, since other valleys may come close.", "In HSE06, by the DFT code, at the same positions and without spin–orbit coupling, the layer's gap is 3.61 eV, direct or nearly so. The crystal's gap in HSE06 is 3.41 eV.", "In the DFT code's r²SCAN+rVV10, the layer's gap is 2.90 eV with spin–orbit coupling and 3.02 eV without.", "The remaining notes are on the crystal's structure and ground state.", "Learned potentials relaxed some other structures of this formula and put them higher, and DFT didn't calculate them, so one may still be lower."]}, "run_times": {"this_property": ["r²SCAN+rVV10 single point, 6 runs (6 atoms): from 6 s (90 k-points) to 15 s (30 k-points, cell with vacuum) on 4 vCPUs (Intel Xeon), summing to 51 s.", "r²SCAN+rVV10 relaxation in a fixed cell, 4 runs (6 atoms, 30 k-points, cell with vacuum): from 12 s to 20 s (both of those: 4 steps) on 4 vCPUs (Intel Xeon), summing to 61 s.", "r²SCAN+rVV10 single point with band energies, 4 runs (6 atoms, cell with vacuum): from 7 s (24 k-points, bands at 8 k-points) to 38 s (30 k-points, bands at 51 k-points) on 4 vCPUs (Intel Xeon), summing to 88 s.", "HSE06 single point with band energies, 2 runs (6 atoms): 18 s (64 k-points, bands at 3 k-points) and 24 s (18 k-points, bands at 5 k-points, cell with vacuum) on 16 vCPUs (Intel Xeon).", "r²SCAN+rVV10+SOC single point with band energies, 2 runs (6 atoms, 18 k-points, cell with vacuum): 5 s (with a search for the band edges over many further k-points) and 6 s (bands at 13 k-points) on 16 vCPUs (AMD EPYC).", "Together these used 27 vCPU-minutes."]}}